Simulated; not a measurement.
{"formula": "LaCo2Sn2", "space_group": "P4/nmm", "property": "orbital make-up of the electronic states", "method": {"name": "r²SCAN, with Löwdin's projections of the states", "program": "our DFT code", "known_error": "In our tests on 61 crystals, our DFT code and VASP agreed within 0.05 eV on a centre and 1 point on a share nine times in ten, but another choice of orbitals often changes a share by 10 to 60% of itself, and typically moves a centre by 0.1 eV, or by 0.3 for an early metal's d and 0.7 for a metal's p."}, "notes": ["Our DFT code projects the states on free atoms' orbitals, made orthogonal by Löwdin's method, and our own script averages over energy, so counts and shares are approximate.", "A shell's centre is the mean energy of the middle 80% of its filled states, over all its element's atoms, and its marks are the means around their 10% and 90% points. Its count includes its share of the bonds, so a formally empty shell has one too.", "Energies are from the Fermi level, and states are counted down to −12 eV, or −17 for La 5d, Sn 5s and Sn 5p. A shell may have gaps between its marks, so its centre is a mean and needn't be a level. Weight in a distant band can pull a mark far out, and the centre too.", "Densities of states are of both spins, and are converged to about 5%, except beside narrow peaks and in dips. Those at the Fermi level are averaged over about 0.1 eV, so beside a steep edge they take in its tail.", "The rest of the states lies in shells that aren't named, such as most elements' outer s, or in no orbital, as between the atoms. Most metals' empty p shells aren't projected on, so their neighbours' counts and shares take in part of that weight.", "The d shell of La is wide enough to take in part of the neighbours' states, so its weight in the filled states and at the Fermi level can be too high.", "The f shell of La is empty in the free atom, so its count is mixed in from other states, and its weight in the filled states and at the Fermi level depends much on the projection.", "These states are calculated without spin–orbit coupling, which would split Sn 5p.", "The remaining notes are on the crystal's structure and ground state.", "r²SCAN puts the magnetic metals Cr, Fe and Co too low in energy beside many of their compounds, so one that has been made can seem unstable, most of all where that element is among its competing phases.", "r²SCAN can give a metal moments that are too large, or that the real one lacks, and can choose the wrong order."], "caution": "The crystal's structure or ground state is in some doubt; see the notes after the results.", "structure": {"origin_choice": 2, "cell": {"a": 4.522, "c": 10.378}, "sites": [["La", "2c", 0.25, 0.25, 0.2363], ["Co", "2a", 0.75, 0.25, 0], ["Co", "2c", 0.25, 0.25, 0.6267], ["Sn", "2b", 0.75, 0.25, 0.5], ["Sn", "2c", 0.25, 0.25, 0.8754]], "relaxed_in": "r²SCAN", "starting_structure": "a calculated one from the Alexandria database"}, "values": {"filled_shells": {"La 5d": {"electrons_per_atom": 2.2, "centre_eV": -2.29, "lower_mark_eV": -6.8, "upper_mark_eV": -0.4}, "La 4f": {"electrons_per_atom": 0.2, "centre_eV": -1.4, "lower_mark_eV": -4.2, "upper_mark_eV": -0.2}, "Co 3d": {"electrons_per_atom": 7.8, "centre_eV": -2.08, "lower_mark_eV": -3.5, "upper_mark_eV": -0.8}, "Sn 5s": {"electrons_per_atom": 1.4, "centre_eV": -7.71, "lower_mark_eV": -9.5, "upper_mark_eV": -3.5}, "Sn 5p": {"electrons_per_atom": 3.0, "centre_eV": -2.82, "lower_mark_eV": -5.5, "upper_mark_eV": -0.8}}, "states_at_the_fermi_level_per_eV_per_atom": 0.63, "mean_states_per_eV_per_atom_in_ranges_from_the_fermi_level": {"−1.5 to 0 eV": 1.06, "−0.3 to 0 eV": 0.64, "0 to 0.3 eV": 0.73, "0 to 1.5 eV": 0.57}, "shares_at_the_fermi_level_percent": {"Co 3d": 53, "La 5d": 17, "Sn 5p": 15, "La 4f": 4, "Sn 5s": 2, "the rest": 8}, "states_at_the_fermi_level_per_eV_per_atom_of_its_element": {"La 5d": 0.54, "La 4f": 0.12, "Co 3d": 0.84, "Sn 5s": 0.032, "Sn 5p": 0.24}}, "ground_state": {"method": "r²SCAN", "program": "our DFT code", "energy_above_hull_meV_per_atom": 143, "magnetic_order": "antiferromagnetic"}, "notes_on_the_results": {"notes": ["Within 1.5 eV of the Fermi level the density of states, per eV and atom and averaged over about 0.1 eV, is highest (1.72) at −1.20 eV. Within 1.5 eV of the Fermi level it is lowest (0.39) at +0.95 eV.", "The remaining notes are on the crystal's structure and ground state.", "Another structure of this formula, one built by analogy with a form of LaCo₂Ge₂, in space group I4/mmm, lies 13 meV per atom below the crystal.", "In its magnetic order, a distortion strains the crystal by up to 0.8% and shifts atoms by up to 0.02 Å, which is averaged out in the structure that is given."]}, "run_times": {"this_property": ["Our DFT code, r²SCAN single point with density of states (20 atoms, 144 k-points, 770-point k-mesh for the density of states, spin-polarised): 3.7 min on 16 vCPUs (AMD EPYC)."]}}